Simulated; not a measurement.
{"formula": "CaMgGe2O6", "space_group": "C2/c", "property": "refractive index and optical absorption", "method": {"name": "r²SCAN by independent particles, moved to HSE06's gap, without excitons, local fields, phonons or spin–orbit coupling", "program": "dft", "known_error": "In our tests on 54 crystals with direct gaps over 1.2 eV, it missed the refractive index measured below the gap by 3% on average, while Abbe numbers were about a quarter too high, and absorption near the edge was often only half the measured."}, "notes": ["The remaining notes are on the crystal's structure and ground state.", "A crystal with this formula and space group has been made, but this one began from another, predicted structure, and needn't have the same arrangement of atoms.", "The gap in r²SCAN is typically 20 to 30% too narrow, by our tests."], "values": {"refractive_index_at_long_wavelengths": 1.75, "electronic_permittivity": 3.05, "refractive_index_at_589_nm": 1.77, "refractive_index_at_589_nm_by_polarisation": {"at 14° from a": 1.75, "along b": 1.77, "at 24° from c": 1.78}, "birefringence_at_long_wavelengths": 0.029, "birefringence_at_589_nm": 0.029, "abbe_number": 48, "onset_of_direct_absorption_at_1_per_μm_eV": 4.76, "onset_above_band_gap_eV": 0.2, "onset_of_direct_absorption_at_10_per_μm_eV": 5.85, "direct_absorption_at_589_nm_per_μm": 0, "efficiency_of_an_ideal_solar_cell_0.5_μm_thick_by_direct_absorption_percent": 0.0}, "structure": {"cell": {"a": 9.822, "b": 9.624, "c": 5.257, "beta": 99.75}, "sites": [["Ca", "4e", 0, 0.0988, 0.25], ["Mg", "4e", 0, 0.7221, 0.25], ["Ge", "8f", 0.1973, 0.4098, 0.2764], ["O", "8f", 0.1113, 0.2781, 0.1023], ["O", "8f", 0.1238, 0.1036, 0.6614], ["O", "8f", 0.1467, 0.4329, 0.5918]], "relaxed_in": "r²SCAN", "starting_structure": "a calculated one from the Alexandria database"}, "ground_state": {"method": "r²SCAN", "program": "dft", "energy_above_hull_meV_per_atom": 70, "magnetic_order": "none"}, "notes_on_the_results": {"notes": ["Every transition is moved up by 1.13 eV, which makes the least direct gap 4.68 eV, as in HSE06. The band gap in HSE06 is 4.56 eV, and without phonons nothing is absorbed between the two.", "The transition across r²SCAN's least direct gap, at Γ, is allowed: its Kane energy 2|p|²/m is 1.25 eV, as a mean over polarisations.", "Some polarisation reaches 1 per μm at 4.69 eV, and at 5.44 eV all of them do, a spread of 0.75 eV. The first polarisation lies at 29° from a and the last at 46° from c, 82° apart.", "Up to 12 eV, the mean ε₂, smoothed, has a peak of 3.1 at 9.5 eV.", "The onsets share the error of HSE06's gap. In our tests on crystals other than halides to which it gave 4 to 6 eV, HSE06 missed 14 measured band gaps by 0.4 eV on average, nearly always too narrow, and 28 edges of absorption by as much, either way.", "The remaining notes are on the crystal's structure and ground state.", "The crystal lies 70 meV per atom above another structure of this formula, one from OQMD in space group C2/c too but with its atoms arranged differently."]}, "run_times": {"this_property": ["HSE06 single point with band energies (20 atoms, 24 k-points, bands at 3 k-points): 26 s on 16 vCPUs (AMD EPYC).", "r²SCAN single point with independent-particle optics, 2 runs (20 atoms, 75 k-points): 23 s (1 k-point for the optics, 44 empty bands) and 7.3 min (66 empty bands) on 4 vCPUs (AMD EPYC).", "Together these used 38 vCPU-minutes."]}}